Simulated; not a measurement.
{"material": "Nb4V2Si5", "space_group": "Ibam (72)", "method": "Plane-wave PAW DFT in our DFT code, on a perfect, fully ordered crystal, which may really be disordered, or stable only at another pressure or temperature. The main method, r²SCAN, relaxed it at 0 K within its space group, and searched its primitive cell for a lower electronic or magnetic state. Its Fermi surface is in r²SCAN, PBEsol, LAK (the meta-GGA of Lebeda, Aschebrock and Kümmel), HSE06 and r²SCAN with spin–orbit coupling, all from that structure and any moments, with no further search. Spin–orbit coupling is left out unless it's named. The interpolated bands were cut into sheets at a row of energies, for a thermal mean at 295 K, and Chambers's formula was summed over the electrons' semiclassical orbits on them, without magnetic breakdown. Except in any section on phonons, the scattering isn't calculated. Every state is assumed to have either the same mean free path λ or the same relaxation time, whose size then cancels from the weak-field Hall coefficient. In r²SCAN, PBEsol, LAK, HSE06 and r²SCAN with spin–orbit coupling the sheets are the program's coarser ones, since the run with the usual ones failed. The Hall tensors for assumed scattering in r²SCAN, PBEsol, LAK, HSE06 and r²SCAN with spin–orbit coupling, at 295 K, and any bands' parts of them, come instead from further runs, in which our own code summed the weak-field limit of Chambers's formula over the sheets' triangles, with no orbits. Those sheets were cut at the usual accuracy.", "definitions": "The Hall tensor R is that of E = (R B) × J, and is negative for electrons. Its mean is a third of its trace. The Hall density is 1/|eR|, from that mean, and counts the carriers only for a single round pocket. ρλ is the resistivity times an equal path, and its mean is that of the mean conductivity. The Hall mobility is the size of the mean R over the mean resistivity, so in an anisotropic metal it mixes directions. It's left out where the anisotropy is extreme, or puts it above the mobility for every choice of axes. The ballistic conductance is per area of the named plane. x lies along a, y in the plane of a and b, and z at right angles to both.", "tests": "Our tests, as shares of a Hall tensor's largest component (or of 0.5e-10 m³/C, if that is more), for assumed scattering: in the main method, finer meshes and sheets moved about 4,000 metals' tensors at 0 K by a median 0.3%, about one in 100 by over 10%, and the worst by 56%. Our own sum over the triangles stands in for the orbits where the usual sheets failed, where ρλ differs over tenfold between directions, or where the tensors at 0 and 295 K lie very far apart. In PBEsol, VASP with BoltzTraP2 repeated 131 cells of up to 8 atoms within a median 2.5% for equal paths and 5% for equal times, though a tenth were over about 20% off, and the worst 73%. The finer settings moved the mean transverse magnetoresistance at 100 T nm by a median 0.3% of itself and up to 20%, where it's over 0.001%. HSE06's k-mesh is twice as coarse as the others', and neither it nor the phonons' meshes were tested.", "lab_check": "Our Hall coefficients missed their lab check, which was fixed beforehand for equal paths. In 15 nonmagnetic compounds at room temperature, two of them silicides and none an aluminide, the main method's differed from the measured ones by a median 59%, with one sign wrong, and 5 of 14 elements' signs were wrong too. For equal times the compounds' differed by 57%, with no sign wrong. With the phonons' own scattering they differed by 39%, with no sign wrong, in the 14 that gave a value. Most of the measurements are of films or were read off figures, and three doubtful ones were left out. Other studies of three of our worst misses, which we looked for only afterwards, differ from those used by up to tenfold and lie nearer to ours, so these figures may overstate our errors up to twofold.", "doubts": ["Some of these results are doubtful; see the notes after them."], "with_the_phonons'_scattering": "Its phonons weren't calculated, so its stability is unchecked too.", "Hall_coefficient_at_295_K_for_assumed_scattering_1e-10_m3_C": {"r²SCAN": {"equal_mean_free_paths": {"field along a": -2.89, "field along b": -2.4, "field along c": 0.308, "mean": -1.66}, "equal_relaxation_times": {"field along a": -5.07, "field along b": -3.6, "field along c": -1.12, "mean": -3.26}}, "PBEsol": {"equal_mean_free_paths": {"field along a": -3.25, "field along b": -2.31, "field along c": -1.38, "mean": -2.31}, "equal_relaxation_times": {"field along a": -5.33, "field along b": -3.26, "field along c": -2.68, "mean": -3.75}}, "LAK": {"equal_mean_free_paths": {"field along a": -2.44, "field along b": -2.54, "field along c": 0.872, "mean": -1.37}, "equal_relaxation_times": {"field along a": -4.91, "field along b": -3.85, "field along c": -0.7, "mean": -3.15}}, "HSE06": {"equal_mean_free_paths": {"field along a": -0.723, "field along b": -2.5, "field along c": 3.56, "mean": 0.111}, "equal_relaxation_times": {"field along a": -2.56, "field along b": -3.72, "field along c": 1.24, "mean": -1.68}}, "r²SCAN with spin–orbit coupling": {"equal_mean_free_paths": {"field along a": -2.85, "field along b": -2.4, "field along c": 0.332, "mean": -1.64}, "equal_relaxation_times": {"field along a": -5.22, "field along b": -3.94, "field along c": -1.87, "mean": -3.67}}}, "its_mean_for_equal_paths": {"sign": "The methods disagree on its sign.", "range_across_methods_1e-10_m3_C": 2.42, "as_percent_of_their_mean_size": 170.0, "equal_times_give_the_opposite_sign_in": ["HSE06"]}, "from_that_mean": {"r²SCAN": {"sign": "as of electrons", "Hall_density_1e22_per_cm3": 3.75, "Hall_density_per_atom": 0.548, "Hall_mobility_for_each_nm_of_path_cm2_V_s": 0.839}, "PBEsol": {"sign": "as of electrons", "Hall_density_1e22_per_cm3": 2.7, "Hall_density_per_atom": 0.394, "Hall_mobility_for_each_nm_of_path_cm2_V_s": 1.16}, "LAK": {"sign": "as of electrons", "Hall_density_1e22_per_cm3": 4.57, "Hall_density_per_atom": 0.667, "Hall_mobility_for_each_nm_of_path_cm2_V_s": 0.686}, "r²SCAN with spin–orbit coupling": {"sign": "as of electrons", "Hall_density_1e22_per_cm3": 3.81, "Hall_density_per_atom": 0.556, "Hall_mobility_for_each_nm_of_path_cm2_V_s": 0.795}}, "by_band_in_r²SCAN_for_equal_paths": {"about": "The bands near the Fermi level, upwards in energy, but for those with next to no part. Two that a screw axis sticks together on a face of the zone count as one.", "bands": [{"percent_of_the_conductivity": 7.9, "part_of_the_mean_Hall_coefficient_1e-10_m3_C": 2.13}, {"percent_of_the_conductivity": 41.8, "part_of_the_mean_Hall_coefficient_1e-10_m3_C": 2.53}, {"percent_of_the_conductivity": 34.5, "part_of_the_mean_Hall_coefficient_1e-10_m3_C": -3.19}, {"percent_of_the_conductivity": 13.6, "part_of_the_mean_Hall_coefficient_1e-10_m3_C": -1.95}, {"percent_of_the_conductivity": 2.1, "part_of_the_mean_Hall_coefficient_1e-10_m3_C": -1.14}, {"percent_of_the_conductivity": 0.1, "part_of_the_mean_Hall_coefficient_1e-10_m3_C": -0.05}]}, "magnetoresistance": {"about": "The rise of the resistivity in a field, in % and to no finer than 0.001, for equal paths. It depends only on the field times the path. A mean is over fields and currents along x, y and z. These values have no lab check.", "transverse_mean": {"r²SCAN": {"100 T nm": 5.5, "1000 T nm": 100.0}, "PBEsol": {"100 T nm": 5.3, "1000 T nm": 100.0}, "LAK": {"100 T nm": 5.5, "1000 T nm": 100.0}, "HSE06": {"100 T nm": 5.3, "1000 T nm": 99.0}, "r²SCAN with spin–orbit coupling": {"100 T nm": 4.8, "1000 T nm": 98.0}}, "longitudinal_mean": {"r²SCAN": {"100 T nm": 2.6, "1000 T nm": 30.0}, "PBEsol": {"100 T nm": 2.5, "1000 T nm": 29.0}, "LAK": {"100 T nm": 2.6, "1000 T nm": 30.0}, "HSE06": {"100 T nm": 2.4, "1000 T nm": 28.0}, "r²SCAN with spin–orbit coupling": {"100 T nm": 2.2, "1000 T nm": 27.0}}, "in_r²SCAN_at_100_T_nm": {"field along x": {"current along x": 2.3, "current along y": 6.4, "current along z": 4.2}, "field along y": {"current along x": 6.4, "current along y": 3.5, "current along z": 6.0}, "field along z": {"current along x": 3.5, "current along y": 6.5, "current along z": 2.2}}}, "Fermi_surface": {"r²SCAN": {"rho_lambda_1e-16_ohm_m2": {"along a": 18.7, "along b": 29.4, "along c": 15.7, "mean": 19.8}, "mean_speed_1e5_m_s": 2.89, "ballistic_conductance_1e15_S_m2": {"(001)": 0.419, "(100)": 0.378, "(010)": 0.28, "(110)": 0.367, "(101)": 0.425, "(011)": 0.416, "(111)": 0.42}}, "PBEsol": {"rho_lambda_1e-16_ohm_m2": {"along a": 18.9, "along b": 28.2, "along c": 15.9, "mean": 19.9}, "mean_speed_1e5_m_s": 2.7, "ballistic_conductance_1e15_S_m2": {"(001)": 0.415, "(100)": 0.375, "(010)": 0.288, "(110)": 0.366, "(101)": 0.421, "(011)": 0.413, "(111)": 0.417}}, "LAK": {"rho_lambda_1e-16_ohm_m2": {"along a": 18.5, "along b": 30.7, "along c": 15.7, "mean": 19.9}, "mean_speed_1e5_m_s": 2.96, "ballistic_conductance_1e15_S_m2": {"(001)": 0.42, "(100)": 0.379, "(010)": 0.271, "(110)": 0.365, "(101)": 0.425, "(011)": 0.416, "(111)": 0.42}}, "HSE06": {"rho_lambda_1e-16_ohm_m2": {"along a": 18.2, "along b": 32.1, "along c": 15.5, "mean": 19.9}, "mean_speed_1e5_m_s": 3.47, "ballistic_conductance_1e15_S_m2": {"(001)": 0.419, "(100)": 0.379, "(010)": 0.263, "(110)": 0.366, "(101)": 0.431, "(011)": 0.415, "(111)": 0.424}}, "r²SCAN with spin–orbit coupling": {"rho_lambda_1e-16_ohm_m2": {"along a": 19.3, "along b": 31.2, "along c": 16.3, "mean": 20.6}, "mean_speed_1e5_m_s": 2.79, "ballistic_conductance_1e15_S_m2": {"(001)": 0.404, "(100)": 0.364, "(010)": 0.266, "(110)": 0.353, "(101)": 0.41, "(011)": 0.401, "(111)": 0.406}}}, "at_0_K": {"Hall_coefficient_1e-10_m3_C": {"r²SCAN": {"equal_mean_free_paths": {"field along a": -2.85, "field along b": -2.94, "field along c": -1.31, "mean": -2.37}, "equal_relaxation_times": {"field along a": -4.25, "field along b": -2.39, "field along c": -1.46, "mean": -2.7}}}, "largest_change_of_a_component_with_finer_meshes_and_sheets_in_r²SCAN": {"equal_mean_free_paths": {"1e-10_m3_C": 0.029, "percent_of_the_largest_component": 1.0}, "equal_relaxation_times": {"1e-10_m3_C": 0.009, "percent_of_the_largest_component": 0.2}}}, "copper_calculated_likewise": {"Hall_coefficient_at_295_K_1e-10_m3_C": {"with_the_phonons'_scattering": {"r²SCAN": -0.399, "PBEsol": -0.389, "RPBE": -0.477}, "equal_mean_free_paths": {"r²SCAN": -0.357, "PBEsol": -0.358, "LAK": -0.35, "HSE06": -0.375}, "equal_relaxation_times": {"r²SCAN": -0.452, "PBEsol": -0.453, "LAK": -0.444, "HSE06": -0.472}}, "transverse_magnetoresistance_at_100_T_nm_percent": {"r²SCAN": 0.027, "PBEsol": 0.027, "LAK": 0.027, "HSE06": 0.028}}, "structure_in_r²SCAN": {"conventional_cell": {"lengths_A": [7.861, 16.3959, 4.984], "angles_deg": [90.0, 90.0, 90.0]}, "primitive_vectors_A": [[-3.9305, 8.198, 2.492], [3.9305, -8.198, 2.492], [3.9305, 8.198, -2.492]], "fractional_sites": [["Nb", 0.1435, 0.1144, 0.2579], ["Nb", 0.8565, 0.8856, 0.7421], ["Nb", 0.6435, 0.3856, 0.0291], ["Nb", 0.3565, 0.6144, 0.9709], ["Nb", 0.4359, 0.2452, 0.6811], ["Nb", 0.5641, 0.7548, 0.3189], ["Nb", 0.9359, 0.2548, 0.1907], ["Nb", 0.0641, 0.7452, 0.8093], ["V", 0.5589, 0.25, 0.3089], ["V", 0.9411, 0.25, 0.6911], ["V", 0.4411, 0.75, 0.6911], ["V", 0.0589, 0.75, 0.3089], ["Si", 0.25, 0.25, 0.0], ["Si", 0.75, 0.75, 0.0], ["Si", 0.5672, 0.0832, 0.6504], ["Si", 0.4328, 0.9168, 0.3496], ["Si", 0.0672, 0.4168, 0.4839], ["Si", 0.9328, 0.5832, 0.5161], ["Si", 0.7826, 0.2055, 0.9881], ["Si", 0.2174, 0.7945, 0.0119], ["Si", 0.2826, 0.2945, 0.5771], ["Si", 0.7174, 0.7055, 0.4229]]}, "notes_on_the_results": {"doubts": ["In HSE06 the program warned of a possible lower state, with a gap or unpaired spins, though true metals can get that warning too. None was searched for.", "For a field along at least one axis, the Hall coefficient's sign depends on the scattering.", "In r²SCAN its bands' parts of the mean Hall coefficient for equal paths nearly cancel, so unequal scattering could change even its sign."]}, "run_times": ["relaxation of the crystal in our DFT code, with no result as it ran out of memory: 2,250 s on 32 vCPUs (Intel Xeon).", "r²SCAN relaxation of the crystal, with a search for lower electronic states, in our DFT code (22 atoms): 198 s on one H100.", "r²SCAN Fermi sheets at 295 K, with their orbits in a magnetic field, in our DFT code, in which at least one calculation stopped for want of memory: 900 s on 16 vCPUs (Intel Xeon).", "r²SCAN Fermi sheets at 295 K, with their orbits in a magnetic field, in our DFT code (22 atoms): 517 s on 16 vCPUs (AMD EPYC 9755).", "r²SCAN Fermi sheets at 0 K, with their orbits in a magnetic field, in our DFT code, 2 runs (22 atoms): 205 to 300 s each on 16 vCPUs (AMD EPYC, AMD EPYC 9755).", "PBEsol Fermi sheets at 295 K, with their orbits in a magnetic field, in our DFT code, in which at least one calculation stopped for want of memory: 200 s on 16 vCPUs (AMD EPYC).", "PBEsol Fermi sheets at 295 K, with their orbits in a magnetic field, in our DFT code (22 atoms): 421 s on 16 vCPUs (Intel Xeon).", "LAK Fermi sheets at 295 K, with their orbits in a magnetic field, in our DFT code, in which at least one calculation stopped for want of memory: 379 s on 16 vCPUs (AMD EPYC).", "LAK Fermi sheets at 295 K, with their orbits in a magnetic field, in our DFT code (22 atoms): 214 s on 16 vCPUs (AMD EPYC).", "HSE06 Fermi sheets at 295 K, with their orbits in a magnetic field, in our DFT code, in which at least one calculation stopped for want of memory: 1,020 s on 16 vCPUs (Intel Xeon).", "HSE06 Fermi sheets at 295 K, with their orbits in a magnetic field, in our DFT code (22 atoms): 448 s on 16 vCPUs (Intel Xeon).", "r²SCAN with spin–orbit coupling Fermi sheets at 295 K, with their orbits in a magnetic field, in our DFT code, in which at least one calculation stopped for want of memory, 2 runs: 181 to 400 s each on 16 vCPUs (AMD EPYC, Intel Xeon).", "r²SCAN with spin–orbit coupling Fermi sheets at 295 K, with their orbits in a magnetic field, in our DFT code (22 atoms): 402 s on 32 vCPUs (Intel Xeon).", "r²SCAN Fermi sheets at 295 K, for the sum over their triangles, in our DFT code, in which at least one calculation stopped for want of memory: 257 s on 16 vCPUs (Intel Xeon).", "r²SCAN Fermi sheets at 295 K, for the sum over their triangles, in our DFT code (22 atoms): 1,125 s on 32 vCPUs (Intel Xeon).", "PBEsol Fermi sheets at 295 K, for the sum over their triangles, in our DFT code, in which at least one calculation stopped for want of memory: 840 s on 16 vCPUs (Intel Xeon).", "PBEsol Fermi sheets at 295 K, for the sum over their triangles, in our DFT code (22 atoms): 542 s on 32 vCPUs (AMD EPYC).", "LAK Fermi sheets at 295 K, for the sum over their triangles, in our DFT code, in which at least one calculation stopped for want of memory: 208 s on 16 vCPUs (AMD EPYC).", "LAK Fermi sheets at 295 K, for the sum over their triangles, in our DFT code (22 atoms): 1,995 s on 32 vCPUs (Intel Xeon).", "HSE06 Fermi sheets at 295 K, for the sum over their triangles, in our DFT code (22 atoms): 3,612 s on 16 vCPUs (AMD EPYC).", "r²SCAN with spin–orbit coupling Fermi sheets at 295 K, for the sum over their triangles, in our DFT code, in which at least one calculation stopped for want of memory: 226 s on 16 vCPUs (AMD EPYC).", "r²SCAN with spin–orbit coupling Fermi sheets at 295 K, for the sum over their triangles, in our DFT code, in which at least one calculation stopped for want of memory: 517 s on 32 vCPUs (Intel Xeon).", "r²SCAN with spin–orbit coupling Fermi sheets at 295 K, for the sum over their triangles, in our DFT code (22 atoms): 2,202 s on 32 vCPUs (AMD EPYC)."]}